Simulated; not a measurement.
{"formula": "La3MnAl3Si2", "space_group": "P-62m", "property": "altermagnetism and spin splitting", "method": {"name": "r²SCAN", "program": "dft", "known_error": "Its classing of a given order agreed with a second analysis for all 137 antiferromagnets in our tests, so it is as sure as the calculated order and structure."}, "notes": ["The remaining notes are on the crystal's structure and ground state.", "r²SCAN can give a metal moments that are too large, or that the real one lacks, and can choose the wrong order."], "values": {"is_altermagnet": false, "largest_spin_moment_within_a_sphere_μB": 3.64}, "structure": {"cell": {"a": 7.221, "c": 4.452}, "sites": [["La", "3f", 0.4107, 0, 0], ["Mn", "1a", 0, 0, 0], ["Al", "3g", 0.767, 0, 0.5], ["Si", "2d", "1/3", "2/3", 0.5]], "relaxed_in": "r²SCAN", "starting_structure": "a calculated one from the Alexandria database"}, "ground_state": {"method": "r²SCAN", "program": "dft", "energy_above_hull_meV_per_atom": 47, "magnetic_order": "antiferromagnetic"}, "notes_on_the_results": {"notes": ["In the calculated order, spins are opposed in all of the Mn–Mn pairs at 4.45 Å. The real crystal's pattern can be another.", "It isn't an altermagnet, since a translation takes one spin's atoms to the other's, which makes the two spins' bands the same at every k-point. None of the orders that were searched is one."]}}